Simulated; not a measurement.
{"formula": "Co2PtS4", "space_group": "Fd-3m", "property": "relaxed structure and formation energy", "method": {"name": "r²SCAN", "program": "dft", "known_error": "On compounds other than oxides and halides in our tests, it missed measured formation enthalpies by 0.06 eV per atom and volumes by 1.6% on average. Its competing phases and elements may have used any of our builds. Put on one zero, their energies agreed within 0.13 meV per atom in nine of ten, but about one magnetic run in fifty ended in another state."}, "notes": ["A learned potential took the relaxation's first steps, and DFT finished it. No distortion of lower symmetry was looked for, except any that an order of spins or orbitals brings, so the crystal may be unstable against one.", "The values with spin–orbit coupling rest on a further run, with no atom moved. All the others leave it out.", "The hull is built from a list of measured and predicted phases of these elements, in the same method. Most of those were relaxed by a learned potential and then loosely by DFT, which in a few left the potential's cell as it was.", "In our tests the cohesive energies of 22 transition metals missed by 0.4 eV per atom on average, and a compound carries its elements' errors in proportion.", "The states at the Fermi level are averaged over about 0.1 eV.", "The formation energy is relative to ferromagnetic fcc Co (lower in r²SCAN than its usual form), fcc Pt and orthorhombic S₈.", "Our list of phases has no other structure of this formula, so none was compared."], "values": {"formation_energy_eV_per_atom": -0.456, "energy_above_hull_meV_per_atom": 73, "cohesive_energy_eV_per_atom": 4.31, "band_gap_eV": 0.0, "states_at_fermi_level_per_eV_per_atom": 0.45, "unenhanced_sommerfeld_coefficient_mJ_per_K2_per_mol_of_atoms": 1.07, "density_g_per_cm3": 6.82, "volume_Å3_per_atom": 15.34, "magnetic_order": "none", "formation_energy_with_spin_orbit_eV_per_atom": -0.452, "band_gap_with_spin_orbit_eV": 0.0, "states_at_fermi_level_with_spin_orbit_per_eV_per_atom": 0.44, "dimensions_of_bonding": 3, "is_polar": false, "nearest_neighbours_Å": {"Co–S": 2.25, "Pt–S": 2.29}, "neighbours": {"Co": "6 S at 2.25 Å [CoS₆ octahedron, angles 83 to 97°]", "Pt": "4 S at 2.29 Å [PtS₄ tetrahedron]", "S": "3 Co at 2.25 Å and 1 Pt at 2.29 Å"}, "shortest_distances_of_other_pairs_Å": {"Co–Co": 3.36, "Co–Pt": 3.94}, "lowest_mixture_of_other_formulas": [{"formula": "Co3S4", "space_group": "Fd-3m", "share_of_atoms": 0.667, "formation_energy_eV_per_atom": -0.541, "structure_is_from": "the Materials Project"}, {"formula": "PtS", "space_group": "P4_2/mmc", "share_of_atoms": 0.191, "formation_energy_eV_per_atom": -0.546, "structure_is_from": "the Materials Project"}, {"formula": "PtS2", "space_group": "P-3m1", "share_of_atoms": 0.143, "formation_energy_eV_per_atom": -0.45, "structure_is_from": "the Materials Project"}], "energy_above_that_mixture_meV_per_atom": 73}, "structure": {"origin_choice": 2, "cell": {"a": 9.507}, "sites": [["Co", "16c", 0, 0, 0], ["Pt", "8b", 0.375, 0.375, 0.375], ["S", "32e", 0.2356, 0.2356, 0.2356]], "relaxed_in": "r²SCAN", "before_relaxation": {"source": "a guess, made by putting other elements into another crystal's structure, and relaxing or resizing it with learned potentials", "space_group": "Fd-3m", "origin_choice": 2, "cell": {"a": 9.514}, "sites": [["Co", "16c", 0, 0, 0], ["Pt", "8b", 0.375, 0.375, 0.375], ["S", "32e", 0.2356, 0.2356, 0.2356]]}}, "notes_on_the_results": {"notes": ["Through its 6 S, Co shares edges with 6 Co, and corners with 6 Pt. Through its 4 S, Pt shares corners with 12 Co.", "The relaxed crystal is itself among the listed phases, one built by analogy with a form of NiCo₂S₄.", "No lower state came from starting with parallel or opposed spins."]}, "run_times": {"relaxation_and_ground_state": ["The learned potential PET-OMat, first guess at the structure, which DFT may not use (14 atoms): 11 s on 4 vCPUs (AMD EPYC).", "r²SCAN single point, 9 runs (14 atoms): from 8 s (6×6×6 k-mesh, light settings) to 23 s (5×5×5 k-mesh, spin-polarised, light settings) on 4 vCPUs (AMD EPYC), summing to 2.1 min.", "r²SCAN single point, 5 runs (spin-polarised, light settings): from 10 s (14 atoms, 6×6×6 k-mesh) to 63 s (28 atoms, 64 k-points) on 16 vCPUs (AMD EPYC), summing to 3.1 min.", "r²SCAN relaxation (14 atoms, 6×6×6 k-mesh, 5 steps): 9 s on 16 vCPUs (AMD EPYC).", "r²SCAN single point with band energies (14 atoms, 6×6×6 k-mesh, bands at 45 k-points): 14 s on 4 vCPUs (AMD EPYC).", "r²SCAN single point with density of states (14 atoms, 5×5×5 k-mesh, 10×10×10 k-mesh for the density of states): 14 s on 4 vCPUs (AMD EPYC).", "r²SCAN+SOC single point with density of states (14 atoms, 5×5×5 k-mesh, 10×10×10 k-mesh for the density of states): 14 s on 16 vCPUs (AMD EPYC).", "Together these used 67 vCPU-minutes."]}}